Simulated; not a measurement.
{"formula": "La2MgPd4Sn3", "space_group": "P-4m2", "property": "Bader charges", "method": {"name": "r²SCAN, with Bader's analysis of the density", "program": "our DFT code", "known_error": "In our tests on over 100 crystals, our DFT code's and VASP's mean charges of an element differed by 0.01 e in the median, and by about 0.3 e at most, in perchlorates, where our DFT code's match a calculation with all the electrons."}, "notes": ["Sites are numbered by element in the order of the structure's list, and are given only where an element's atoms differ by 0.05 e or more.", "A Bader charge is not an oxidation state: in a salt it's usually smaller, and in an alloy it also counts how the atoms share the space.", "Our own script averages the atoms' charges, and gives any maximum of the density on a bond between two like atoms of a non-metal or metalloid to those atoms.", "Electrons between the atoms, as in an electride, count as an atom's unless the density has a maximum there.", "The values leave out spin–orbit coupling."], "values": {"mean_charges_e": {"La": 1.58, "Mg": 1.49, "Pd": -1.16, "Sn": -0.01}, "charges_of_unlike_sites_e": {"Pd1": -0.81, "Pd2": -0.81, "Pd3": -1.5, "Sn1": -0.2, "Sn2": 0.08}, "mean_basin_volumes_Å3": {"La": 23.8, "Mg": 7.1, "Pd": 25.0, "Sn": 23.4}}, "structure": {"cell": {"a": 4.593, "c": 10.663}, "sites": [["La", "2g", 0, 0.5, 0.2606], ["Mg", "1a", 0, 0, 0], ["Pd", "1c", 0.5, 0.5, 0.5], ["Pd", "1d", 0, 0, 0.5], ["Pd", "2g", 0, 0.5, 0.8731], ["Sn", "1b", 0.5, 0.5, 0], ["Sn", "2g", 0, 0.5, 0.6287]], "relaxed_in": "r²SCAN", "starting_structure": "a calculated one from the Alexandria database"}, "ground_state": {"method": "r²SCAN", "program": "our DFT code", "energy_above_hull_meV_per_atom": 22, "magnetic_order": "none"}, "run_times": {"this_property": ["Our DFT code, r²SCAN single point with Bader charges (10 atoms, 384 k-points): 49 s on 4 vCPUs (AMD EPYC)."]}}